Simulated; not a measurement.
{"formula": "Ir2Al8Si", "space_group": "C2/m", "property": "Bader charges", "method": {"name": "r²SCAN, with Bader's analysis of an all-electron density by linearised augmented plane waves (LAPW), on the structure that was relaxed by PAW", "program": "The DFT code, after a first analysis in the DFT code", "known_error": "LAPW is used since a first analysis by PAW showed a very flat density between the atoms. There a small change of the density can create, remove or multiply the electrons outside the atoms, and the DFT code warns that even a small error or strain can change an atom's charge by over 1 e. We give no figure for LAPW's own error, and these values are for one functional, one volume and one k-mesh, and for its default basis. A larger basis can still change or remove a faint maximum."}, "notes": ["Sites are numbered by element in the order of the structure's list, and are given only where an element's atoms differ by 0.05 e or more.", "A Bader charge is not an oxidation state: in a salt it's usually smaller, and in an alloy it also counts how the atoms share the space.", "Our own script averages the atoms' charges, and gives any maximum of the density on a bond between two like atoms of a non-metal or metalloid to those atoms.", "Electrons between the atoms, as in an electride, count as an atom's unless the density has a maximum there.", "The values leave out spin–orbit coupling."], "structure": {"cell": {"a": 6.921, "b": 14.112, "c": 4.681, "beta": 132.64}, "sites": [["Ir", "4g", 0, 0.3426, 0], ["Al", "4h", 0, 0.1006, 0.5], ["Al", "4i", 0.4398, 0, 0.1896], ["Al", "8j", 0.2476, 0.3159, 0.7442], ["Si", "2a", 0, 0, 0]], "relaxed_in": "r²SCAN", "starting_structure": "a calculated one from the Alexandria database"}, "values": {"mean_charges_e": {"Ir": -5.57, "Al": 1.74, "Si": -2.24}, "charges_of_unlike_sites_e": {"Al1": 1.52, "Al2": 1.82, "Al3": 1.8}, "mean_basin_volumes_Å3": {"Ir": 40.3, "Al": 7.4, "Si": 26.1}, "electrons_outside_the_atoms_per_formula_unit": 0.51}, "ground_state": {"method": "r²SCAN", "program": "dft", "energy_above_hull_meV_per_atom": 54, "magnetic_order": "none"}, "notes_on_the_results": {"notes": ["The density has maxima away from the nuclei, whose 0.51 electrons per formula unit belong to no atom.", "All the electrons outside the atoms lie on bonds between two Al atoms. It's only by convention that they count as no atom's, since our script would give such a maximum between two Si atoms to those atoms.", "No other run in this record confirms LAPW's figures."]}, "run_times": {"this_property": ["r²SCAN single point with Bader charges (11 atoms, 540 k-points): 22 s on 16 vCPUs (AMD EPYC).", "r²SCAN all-electron LAPW single point with Bader charges (11 atoms, 540 k-points): 4.4 min on 4 vCPUs (Intel Xeon).", "Together these used 23 vCPU-minutes."]}}